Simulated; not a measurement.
{"formula": "Y2PtSi3", "space_group": "P6/mmm", "property": "orbital make-up of the electronic states", "method": {"name": "r²SCAN, with Löwdin's projections of the states", "program": "our DFT code", "known_error": "In our tests on 61 crystals, our DFT code and VASP agreed within 0.05 eV on a centre and 1 point on a share nine times in ten, but another choice of orbitals often changes a share by 10 to 60% of itself, and typically moves a centre by 0.1 eV, or by 0.3 for an early metal's d and 0.7 for a metal's p."}, "notes": ["Our DFT code projects the states on free atoms' orbitals, made orthogonal by Löwdin's method, and our own script averages over energy, so counts and shares are approximate.", "A shell's centre is the mean energy of the middle 80% of its filled states, over all its element's atoms, and its marks are the means around their 10% and 90% points. Its count includes its share of the bonds, so a formally empty shell has one too.", "Energies are from the Fermi level, and states are counted down to −12 eV, or −17 for Y 4d and Si 3p. A shell may have gaps between its marks, so its centre is a mean and needn't be a level. Weight in a distant band can pull a mark far out, and the centre too.", "Densities of states are of both spins, and are converged to about 5%, except beside narrow peaks and in dips. Those at the Fermi level are averaged over about 0.1 eV, so beside a steep edge they take in its tail.", "The rest of the states lies in shells that aren't named, such as most elements' outer s, or in no orbital, as between the atoms. Most metals' empty p shells aren't projected on, so their neighbours' counts and shares take in part of that weight.", "The d shell of Y is wide enough to take in part of the neighbours' states, so its weight in the filled states and at the Fermi level can be too high.", "These states are calculated without spin–orbit coupling, which would split Pt 5d."], "caution": "The crystal's structure or ground state is in some doubt; see the notes after the results.", "structure": {"cell": {"a": 8.099, "c": 4.12}, "sites": [["Y", "1a", 0, 0, 0], ["Y", "3f", 0.5, 0, 0], ["Pt", "2d", "1/3", "2/3", 0.5], ["Si", "6m", 0.166, 0.332, 0.5]], "relaxed_in": "r²SCAN", "starting_structure": "a calculated one from the Materials Cloud three-dimensional crystals database, as copied in the data set Massive Atomic Diversity"}, "values": {"filled_shells": {"Y 4d": {"electrons_per_atom": 2.1, "centre_eV": -2.83, "lower_mark_eV": -8.0, "upper_mark_eV": -0.4}, "Pt 5d": {"electrons_per_atom": 9.0, "centre_eV": -4.31, "lower_mark_eV": -6.1, "upper_mark_eV": -2.3}, "Si 3p": {"electrons_per_atom": 3.0, "centre_eV": -3.9, "lower_mark_eV": -7.8, "upper_mark_eV": -1.3}}, "states_at_the_fermi_level_per_eV_per_atom": 0.36, "mean_states_per_eV_per_atom_in_ranges_from_the_fermi_level": {"−1.5 to 0 eV": 0.33, "−0.3 to 0 eV": 0.3, "0 to 0.3 eV": 0.33, "0 to 1.5 eV": 0.34}, "shares_at_the_fermi_level_percent": {"Y 4d": 59, "Si 3p": 20, "Pt 5d": 9, "the rest": 13}, "states_at_the_fermi_level_per_eV_per_atom_of_its_element": {"Y 4d": 0.63, "Pt 5d": 0.2, "Si 3p": 0.14}}, "ground_state": {"method": "r²SCAN", "program": "our DFT code", "energy_above_hull_meV_per_atom": 0, "magnetic_order": "none"}, "notes_on_the_results": {"notes": ["Within 1.5 eV of the Fermi level the density of states, per eV and atom and averaged over about 0.1 eV, is highest (0.67) at +1.45 eV. Within 1.5 eV of the Fermi level it is lowest (0.22) at +0.40 eV.", "The remaining notes are on the crystal's structure and ground state.", "The crystal's relaxation began in space group P6_3/mmc with 24 atoms in the primitive cell, and ended within 0.03 Å of the higher symmetry of space group P6/mmm.", "Learned potentials relaxed some other structures of this formula and put them higher, and DFT didn't calculate them, so one may still be lower."]}, "run_times": {"this_property": ["Our DFT code, r²SCAN single point with density of states (12 atoms, 225 k-points, 1,600-point k-mesh for the density of states): 22 s on 16 vCPUs (AMD EPYC)."]}}